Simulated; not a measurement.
{"formula": "TlPuHF6", "space_group": "P1", "property": "band gap", "method": {"name": "HSE06, without phonons or spin–orbit coupling", "program": "dft", "known_error": "We have no test on such magnets, and in our tests on four magnetic dioxides of actinides HSE06 missed the measured gap by 0.3 eV on average."}, "notes": ["The least direct gap is taken within one spin.", "Spin–orbit coupling, which is left out, splits a partly filled f shell, and may change this gap markedly.", "Coordinates of k are in the reciprocal axes of the conventional cell.", "The remaining notes are on the crystal's structure and ground state.", "A partly filled 5f shell has several states in r²SCAN, and a calculation can end in one that is up to 0.1 eV per atom above the lowest, with another gap and another ranking of the magnetic orders.", "r²SCAN puts the filled 5f levels of plutonium too high and the empty ones too low, so the real gap may be much wider than r²SCAN's, as it was by 1.5 to 2 eV in our tests of three dioxides.", "r²SCAN can choose the wrong magnetic order, or give one to a crystal that really has none."], "caution": "The crystal's structure or ground state is in some doubt; see the notes after the results.", "values": {"band_gap_eV": 3.06, "gap_type": "indirect", "valence_top_at": "zone-boundary point k = (0.5, −0.5, 0.5)", "conduction_bottom_at": "zone-boundary point k = (0.5, 0, 0.5)", "least_direct_gap_eV": 3.09, "least_direct_gap_at": "zone-boundary point k = (0.5, −0.5, 0.5)", "band_gap_with_spin_orbit_eV": null}, "structure": {"cell": {"a": 4.343, "b": 5.447, "c": 6.665, "alpha": 100.27, "beta": 85.09, "gamma": 104.21}, "sites": [["Tl", "1a", 0, 0, 0], ["Pu", "1a", 0.5552, 0.3971, 0.5414], ["H", "1a", -0.0186, 0.8971, 0.481], ["F", "1a", 0.0878, 0.4406, 0.4448], ["F", "1a", 0.2113, 1.0115, 0.569], ["F", "1a", 0.4814, 0.6641, 0.8025], ["F", "1a", 0.5611, 0.1941, 0.2358], ["F", "1a", 0.7629, 0.7864, 0.4084], ["F", "1a", 0.7675, 0.2723, 0.7702]], "relaxed_in": "r²SCAN", "starting_structure": "a calculated one from the Alexandria database"}, "ground_state": {"method": "r²SCAN", "program": "dft", "energy_above_hull_meV_per_atom": 84, "band_gap_eV": 1.51, "band_gap_with_spin_orbit_eV": 1.5, "magnetic_order": "ferromagnetic", "kind_of_order_is_decided_in_this_method": false}, "notes_on_the_results": {"notes": ["Both edges belong to the majority spin.", "HSE06 with spin–orbit coupling isn't set up here for magnets. The change that the coupling makes in r²SCAN would leave a gap of 3.05 eV, but what it does to this partly filled shell there needn't hold in HSE06.", "The remaining notes are on the crystal's structure and ground state.", "The crystal's relaxation moved far from the starting structure.", "The ground state's moments on plutonium are the spins alone, without the orbital moments that spin–orbit coupling brings. The real moments on plutonium, and their order, may be quite different, or they may vanish.", "The magnetic order is undecided, since the lowest states are too close to rank with confidence."]}, "run_times": {"this_property": ["HSE06 single point with band energies, 2 runs (9 atoms, 60 k-points, bands at 7 k-points, spin-polarised): 3.2 to 4.1 min each on 16 vCPUs (AMD EPYC).", "PBEsol+U single point, 2 runs (9 atoms, 18 k-points, spin-polarised): 18 to 66 s each on 4 vCPUs (Intel Xeon).", "PBEsol+U search for the lowest filling of the orbitals (9 atoms, 18 k-points, spin-polarised, light settings): 2.0 min on 4 vCPUs (Intel Xeon).", "Together these used 2.2 vCPU-hours."]}}